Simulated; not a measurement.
{"formula": "Sc8PtIn3", "space_group": "P6_3mc", "property": "relaxed structure and formation energy", "method": {"name": "r²SCAN", "program": "dft", "known_error": "On alloys and other crystals with few anions or none in our tests, it missed measured formation enthalpies by 0.05 eV per atom and volumes by 1.5% on average. Its competing phases and elements may have used any of our builds. Put on one zero, their energies agreed within 0.13 meV per atom in nine of ten, but about one magnetic run in fifty ended in another state."}, "notes": ["A learned potential took the relaxation's first steps, and DFT finished it. No distortion of lower symmetry was looked for, except any that an order of spins or orbitals brings, so the crystal may be unstable against one.", "The values with spin–orbit coupling rest on a further run, with no atom moved and the spins started along c. All the others leave it out.", "The hull is built from a list of measured and predicted phases of these elements, in the same method. Most of those were relaxed by a learned potential and then loosely by DFT, which in a few left the potential's cell as it was.", "In our tests the cohesive energies of 22 transition metals missed by 0.4 eV per atom on average, and a compound carries its elements' errors in proportion.", "The states at the Fermi level are averaged over about 0.1 eV.", "A label such as Sc1 counts that element's sites, in the structure's order.", "The formation energy is relative to hcp Sc (ferromagnetic in r²SCAN, unlike the real metal; the moments lower that metal by about 40 meV per Sc atom), fcc Pt and tetragonal In.", "Our list of phases has no other structure of this formula, so none was compared."], "caution": "Some of these results are doubtful; see the notes after them.", "values": {"formation_energy_eV_per_atom": -0.624, "energy_above_hull_meV_per_atom": 0, "cohesive_energy_eV_per_atom": 4.38, "band_gap_eV": 0.0, "states_at_fermi_level_per_eV_per_atom": 0.43, "unenhanced_sommerfeld_coefficient_mJ_per_K2_per_mol_of_atoms": 1.02, "density_g_per_cm3": 5.54, "volume_Å3_per_atom": 22.48, "magnetic_order": "antiferromagnetic", "kind_of_order_is_decided_in_this_method": false, "net_moment_μB_per_formula_unit": 0.0, "formation_energy_with_spin_orbit_eV_per_atom": -0.626, "band_gap_with_spin_orbit_eV": 0.0, "states_at_fermi_level_with_spin_orbit_per_eV_per_atom": 0.43, "dimensions_of_bonding": 3, "is_polar": true, "nearest_neighbours_Å": {"Sc–Pt": 2.62, "Sc–In": 2.9}, "neighbours": {"Sc1": "6 In (3 at 3.21 and 3 at 3.24 Å) and 8 Sc (2 at 3.22, 3 at 3.33 and 3 at 3.44 Å)", "Sc2": "1 Pt at 2.62 Å, 3 In at 2.99 Å and 9 Sc (6 at 3.38 and 3 at 3.54 Å)", "Sc3": "1 Pt at 2.73 Å, 4 In (2 at 2.90, 1 at 3.07 and 1 at 3.37 Å) and 7 Sc at 3.13 to 3.54 Å [distorted anticuboctahedron]", "Sc4": "1 Pt at 2.81 Å, 4 In (2 at 3.11 and 2 at 3.50 Å) and 8 Sc at 3.13 to 3.38 Å", "Pt": "7 Sc (1 at 2.62, 3 at 2.73 and 3 at 2.81 Å)", "In": "11 Sc at 2.90 to 3.50 Å"}, "lowest_mixture_of_other_formulas": [{"formula": "Sc2In", "space_group": "P6_3/mmc", "share_of_atoms": 0.75, "formation_energy_eV_per_atom": -0.477, "structure_is_from": "the Materials Project"}, {"formula": "Sc2Pt", "space_group": "Pnma", "share_of_atoms": 0.25, "formation_energy_eV_per_atom": -1.047, "structure_is_from": "the Materials Project"}], "energy_above_that_mixture_meV_per_atom": -4}, "structure": {"cell": {"a": 9.841, "c": 6.432}, "sites": [["Sc", "2a", 0, 0, 0], ["Sc", "2b", "1/3", "2/3", 0.1224], ["Sc", "6c", 0.1746, 0.8254, 0.7682], ["Sc", "6c", 0.4746, 0.5254, 0.4903], ["Pt", "2b", "1/3", "2/3", 0.7152], ["In", "6c", 0.1642, 0.8358, 0.245]], "relaxed_in": "r²SCAN", "before_relaxation": {"source": "a guess, made by putting other elements into another crystal's structure, and relaxing or resizing it with learned potentials", "space_group": "P6_3mc", "cell": {"a": 9.838, "c": 6.44}, "sites": [["Sc", "2a", 0, 0, 0], ["Sc", "2b", "1/3", "2/3", 0.1174], ["Sc", "6c", 0.1756, 0.8244, 0.7669], ["Sc", "6c", 0.475, 0.525, 0.4849], ["Pt", "2b", "1/3", "2/3", 0.7101], ["In", "6c", 0.1646, 0.8354, 0.2412]]}}, "notes_on_the_results": {"notes": ["The relaxed crystal is itself among the listed phases, one built by analogy with a form of Lu₈CoIn₃.", "The magnetic order is undecided, since the lowest states are too close to rank with confidence. DFT often gives a metal weak moments that the real one lacks, so this one's may not be real."]}, "run_times": {"relaxation_and_ground_state": ["The learned potential PET-MAD, first guess at the structure, which DFT may not use (24 atoms): 8 s on 4 vCPUs (Intel Xeon).", "r²SCAN single point, 2 runs (24 atoms): 82 s (96 k-points, light settings) and 2.6 min (36 k-points, spin-polarised) on 4 vCPUs (Intel Xeon).", "r²SCAN single point, 9 runs (spin-polarised): from 23 s (24 atoms, 96 k-points, light settings) to 9.9 min (48 atoms, 144 k-points) on 16 vCPUs, summing to 25 min.", "r²SCAN relaxation (24 atoms, 96 k-points, spin-polarised, 5 steps): 96 s on 16 vCPUs (Intel Xeon).", "r²SCAN single point with band energies (48 atoms, 144 k-points, bands at 64 k-points, spin-polarised): 5.1 min on 16 vCPUs (AMD EPYC).", "r²SCAN single point with density of states (48 atoms, 30 k-points, 240-point k-mesh for the density of states, spin-polarised): 2.4 min on 16 vCPUs (AMD EPYC).", "r²SCAN+SOC single point with density of states (48 atoms, 30 k-points, 240-point k-mesh for the density of states): 8.8 min on 16 vCPUs (AMD EPYC).", "Together these used 12 vCPU-hours."]}}